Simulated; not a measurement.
{"formula": "MgHg2Cd2Te5", "space_group": "I-4m2", "property": "lattice thermal conductivity", "of": {"temperature_K": 300}, "method": {"name": "the phonons' Boltzmann equation with three-phonon, four-phonon and isotope scattering, and wave-like tunnelling between branches, on forces from r²SCAN+rVV10", "program": "The DFT code, phono3py 4.13 and FourPhonon 1.3, with our own scripts for the force constants", "known_error": "In our test of r²SCAN near 300 K on 7 crystals with such strongly damped phonons, it was typically a factor of 1.4 from the measured value, and mostly too low."}, "notes": ["Mg and Hg are ordered here on sites with like surroundings, over which a real sample may mix them at random. The conductivity is the ordered model's. Scattering by disorder is left out, so the disordered alloy's may be several times lower, above all where it mixes unlike masses.", "The conductivity is a mean over directions, for the perfect lattice as it is at 0 K, whether or not that survives to this temperature.", "The force constants were fitted to the forces in 128 randomly displaced supercells, with Born charges found by perturbation theory with r²SCAN.", "The strongest bonds set the cubic forces' share, which says little of a loosely held atom.", "The carriers' medians are weighted by the heat that each mode carries, and that of the free path needn't be the product of the other two. These medians follow whichever modes still carry the heat, so more scattering can raise them.", "Branches are counted from the lowest at each wavevector.", "The phonons' mesh has 1,014 wavevectors, and a listed mode's share of the heat is that of all its equivalent wavevectors together. The modes nearest Γ also stand for the longer waves that the mesh misses, so their shares, and those of the lowest frequencies, depend on the mesh. The four-phonon rates are sampled at random, so the lifetime and share of a mode that is scattered mostly that way can be far off.", "Tunnelling between branches is in the conductivity, and is left out of the shares of the heat and of the medians.", "The grains' walls are taken to scatter every phonon. The values by axis within one grain have the bulk crystal's tunnelling.", "An element's sites are numbered in the order in which the structure lists them.", "Wavevectors q are in the reciprocal axes of the conventional cell.", "The values leave out spin–orbit coupling.", "The remaining notes are on the crystal's structure and ground state.", "The ground state's two gaps alone don't show whether spin–orbit coupling has inverted the bands.", "Without spin–orbit coupling, a narrow gap in r²SCAN+rVV10 of a compound of Sb, Te, Hg or Tl can be too wide as well as too narrow.", "With spin–orbit coupling a gap in r²SCAN+rVV10 is usually too narrow, unless the bands are inverted, so it needn't be nearer the real one than the gap without."], "caution": "Some of these results are doubtful; see the notes after them.", "structure": {"cell": {"a": 4.606, "c": 32.434}, "sites": [["Mg", "2a", 0, 0, 0], ["Hg", "4e", 0, 0, 0.1997], ["Cd", "4e", 0, 0, 0.401], ["Te", "2c", 0, 0.5, 0.25], ["Te", "4f", 0, 0.5, 0.0484], ["Te", "4f", 0, 0.5, 0.6491]], "relaxed_in": "r²SCAN+rVV10", "starting_structure": "a calculated one, made by putting other elements into a structure from the Materials Project or the Crystallography Open Database and relaxing it with the learned potential PET-OMat"}, "values": {"conductivity_W_per_m_K": 0.68, "conductivity_by_axis_W_per_m_K": {"a": 0.76, "b": 0.76, "c": 0.53}, "isotopically_pure_conductivity_W_per_m_K": 0.69, "conductivity_in_100_nm_grains_W_per_m_K": 0.56, "conductivity_by_axis_within_one_100_nm_grain_W_per_m_K": {"a": 0.68, "b": 0.68, "c": 0.32}, "frequency_below_which_heat_is_carried_in_100_nm_grains_cm-1": {"50%": 43, "90%": 81}, "percent_of_heat_by_the_lowest_three_branches_in_100_nm_grains": 20, "lattice_thermal_diffusivity_mm2_per_s": 0.58, "isochoric_heat_capacity_MJ_per_m3_K": 1.17, "heat_carriers": {"median_free_path_nm": 7.5, "median_speed_km_per_s": 1.2, "median_lifetime_ps": 6.4, "percent_of_heat_capacity_that_carries_half_the_heat": 2.7}, "frequency_below_which_heat_is_carried_cm-1": {"50%": 33, "90%": 76}, "percent_of_heat_by_frequency_cm-1": {"0 to 10": 19, "10 to 20": 13, "20 to 30": 11, "30 to 40": 13, "40 to 50": 10, "50 to 60": 11, "60 to 70": 7, "70 to 80": 6, "80 to 90": 3, "90 to 100": 1, "over 100": 4}, "percent_of_heat_by_branch": {"1": 14, "2": 12, "3": 6, "4": 2, "5": 4, "6": 6, "7 to 30": 56}, "modes_that_carry_the_most_heat": [{"branch": 3, "at": "q = (0, 0, 1/3)", "equivalent_wavevectors": 2, "frequency_cm-1": 10, "speed_km_per_s": 2.9, "lifetime_ps": 110, "percent_of_heat": 4.0}, {"branch": 2, "at": "q = (0, 0, 1/3)", "equivalent_wavevectors": 2, "frequency_cm-1": 6, "speed_km_per_s": 1.6, "lifetime_ps": 320, "percent_of_heat": 3.6}, {"branch": 1, "at": "q = (0, 0, 1/3)", "equivalent_wavevectors": 2, "frequency_cm-1": 6, "speed_km_per_s": 1.6, "lifetime_ps": 320, "percent_of_heat": 3.6}, {"branch": 1, "at": "q = (1/13, 0, 1/3)", "equivalent_wavevectors": 8, "frequency_cm-1": 8, "speed_km_per_s": 1.2, "lifetime_ps": 77, "percent_of_heat": 3.1}, {"branch": 2, "at": "q = (1/13, 0, 1/3)", "equivalent_wavevectors": 8, "frequency_cm-1": 8, "speed_km_per_s": 1.4, "lifetime_ps": 54, "percent_of_heat": 3.0}, {"branch": 1, "at": "q = (1/13, 0, 0)", "equivalent_wavevectors": 4, "frequency_cm-1": 6, "speed_km_per_s": 1.0, "lifetime_ps": 110, "percent_of_heat": 2.0}, {"branch": 2, "at": "q = (1/13, 0, 0)", "equivalent_wavevectors": 4, "frequency_cm-1": 10, "speed_km_per_s": 1.8, "lifetime_ps": 25, "percent_of_heat": 1.3}, {"branch": 1, "at": "q = (1/13, 1/13, 1/3)", "equivalent_wavevectors": 8, "frequency_cm-1": 10, "speed_km_per_s": 1.4, "lifetime_ps": 21, "percent_of_heat": 1.0}], "heat_capacity_weighted_anharmonic_linewidth_percent_of_frequency": 5.8, "that_linewidth_without_four_phonon_scattering_percent": 2.6, "cubic_forces_at_classical_thermal_displacements_percent_of_harmonic": 26, "four_phonon_percent_of_heat_carrying_phonons_scattering": 40, "tunnelling_percent_of_conductivity": 13}, "ground_state": {"method": "r²SCAN+rVV10", "program": "dft", "energy_above_hull_meV_per_atom": 4, "magnetic_order": "none"}, "notes_on_the_results": {"notes": ["The conductivity would be 115% higher without four-phonon scattering, and 1% lower in the relaxation-time approximation. The rise without four-phonon scattering is more than those collisions' share suggests, partly since it rests on modes with little other scattering, which are sampled coarsely.", "Our own correction for the longest sound waves, which phono3py's mesh samples poorly, gives 5% of the conductivity.", "Tunnelling isn't calculated again for the mean values without four-phonon scattering, with one isotope of each element and in grains, but is held at 0.09 W/(m K).", "By the fitted force constants, the lowest optical mode at Γ is 15 cm⁻¹, moving the atoms mostly perpendicular to c, with 76% of its kinetic energy on Hg and 23% on Te (13% on Te1); and the lowest mode of the waves that double the cell, at q = (1/2, 1/2, 0), is 13 cm⁻¹, with 79% of its kinetic energy on Hg and 21% on Te (10% on Te3). Under 40 cm⁻¹ the fit can be off by tens of cm⁻¹, and can hide a weak instability.", "At 300 K its phonons are strongly damped. Heat then also shifts their frequencies, which is left out, and can change the value by a third or more.", "The fitted force constants give no imaginary phonon.", "Its harmonic spectrum, by frozen waves, leaves it unsettled whether any mode is imaginary."]}, "run_times": {"this_property": ["Drawing of randomly displaced supercells: 1 s on 4 vCPUs (Intel Xeon).", "r²SCAN+rVV10 single point, 132 runs: from 9 s (30 atoms, 6 k-points) to 58 s (50 atoms, 18 k-points) on 16 vCPUs (AMD EPYC), summing to 33 min.", "r²SCAN DFPT permittivity and Born charges with their ground state (10 atoms, 128 k-points, further k-points of its own for the field's response): 2.3 min on 4 vCPUs (AMD EPYC 9R45).", "phono3py and FourPhonon, phonon Boltzmann transport with three-phonon scattering and randomly sampled four-phonon processes, after a fit of force constants to given forces (10 atoms, 1,014 three-phonon q-points): 5.2 min on 16 vCPUs (AMD EPYC).", "Together these used 10 vCPU-hours."]}}